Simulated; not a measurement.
{"formula": "Y2InC", "space_group": "P6_3/mmc", "property": "optical response and colour of a metal", "method": {"name": "r²SCAN", "program": "dft", "known_error": "In our tests on 21 metals, its reflectance near 633 nm missed the measured one by 4 percentage points in the median, but by 19 to 28 in copper, TiN and AuAl₂, and in an earlier test by 38 in VN."}, "notes": ["The spectrum is that of independent particles, without local fields or spin–orbit coupling. The free electrons' damping isn't calculated, but taken as 0.1 eV. The transitions between bands are smeared by 0.1 eV, and their lifetimes, which would smooth peaks and dips, are left out.", "A reflectance is a flat surface's at normal incidence, and the colour is that of its mirror reflection in daylight. They and ε are means over polarisations. The film is free-standing and has that mean ε, and the sunlight is AM1.5G. The sphere is far smaller than the wavelength, and a value for a range is a mean over photon energy. The dip is the lowest clear local minimum from 390 to 750 nm, and its place is only rough.", "The lowest plasmon is taken as the first energy at which ε₁ rises through zero with an ε₂ under 2, or under 5 if that zero is sharp. The strongest peak of energy loss can lie far higher. Over 8 eV ε₁ often grazes zero, so the plasmon can be many eV wide, and another zero could have counted. Its energy hasn't been tested against measurement."], "values": {"unscreened_plasma_energy_of_free_electrons_eV": 3.43, "least_unscreened_plasma_energy_over_polarisations_eV": 0.72, "polarisation_of_plasmon_and_onset": "across c", "lowest_plasmon_eV": 12.36, "interband_onset_eV": null, "reflectance_percent": {"450 nm": 37, "550 nm": 45, "633 nm": 50, "650 nm": 51}, "permittivity_at_633_nm": {"ε1": 0.09, "ε2": 9.5}, "dip_in_reflectance": {"wavelength_nm": 400, "reflectance_percent": 29}, "interband_ε2": {"0.5 eV": 15, "0.75 eV": 18, "1 eV": 25, "1.25 eV": 17, "1.5 eV": 16, "2 eV": 9.2, "3 eV": 5.8, "5 eV": 8.1}, "colour_CIELAB": {"L*": 73, "a*": 0, "b*": 10, "C*": 10}, "sunlight_absorbed_by_an_opaque_piece_percent": 50, "daylight_through_a_10_nm_film_percent": 42, "width_of_hyperbolic_range_eV": 0.3, "absorption_of_a_small_sphere_in_water_um2_per_um3": {"400 to 700 nm": 26, "700 to 1350 nm": 6.2}, "mean_interband_ε2_from_800_to_2500_nm": 19}, "structure": {"cell": {"a": 3.613, "c": 16.254}, "sites": [["Y", "4f", "1/3", "2/3", 0.5832], ["In", "2c", "1/3", "2/3", 0.25], ["C", "2a", 0, 0, 0]], "relaxed_in": "r²SCAN", "starting_structure": "a calculated one from the Alexandria database"}, "ground_state": {"method": "r²SCAN", "program": "dft", "energy_above_hull_meV_per_atom": 91, "magnetic_order": "none"}, "notes_on_the_results": {"notes": ["The free electrons' plasma energy is 3.43 eV (4.2 across c and 0.7 along c). The plasmon is given for light polarised across c, where the crystal conducts best. That polarisation's ε₁ first rises through zero at 2.88 eV, but with an ε₂ of 5.7 that is too damped to count as a plasmon. The lowest zero that is sharp, or has little loss, is the plasmon at 12.36 eV.", "Up to 8 eV, the mean ε₂ of the transitions between bands has local peaks of 25 at 1.0 eV and 10 at 4.0 eV. For light polarised across c, the ε₂ of the transitions between bands is already over 1 at 0.3 eV, the lowest energy that is looked at, so no onset is given. A clear window, in which it stays under 1 just above the plasmon, is looked for only where the plasmon lies under 5 eV.", "At 633 nm, by axis, ε is −5.4 + 9.2i across c and 11 + 10i along c. Depending on the polarisation, it reflects 56% across c and 38% along c, a contrast of 19 points by the unrounded values.", "Between 0.5 and 5 eV, a small sphere of it in water absorbs with its most prominent peak at 2.80 eV, where its cross-section for each volume is 35 μm² per μm³ and ε is −0.43 + 6.0i for the polarisation that absorbs most. By 5 eV that cross-section has risen further, to 55. The sphere's plasmon needs ε₁ near −3.5 and a small ε₂.", "From 0.3 eV, the lowest energy that is looked at, to 0.60 eV the crystal is hyperbolic: ε₁ is negative for one polarisation and positive for another, and in both larger in size than ε₂. The loss matters least at 0.36 eV, where ε is −136 + 60i across c and 23 + 11i along c. Its upper end is set by the positive ε₁, and just beyond it ε is 19 + 19i along c."]}, "run_times": {"this_property": ["r²SCAN single point with independent-particle optics (8 atoms, 432 k-points, 114 bands, k·p interpolation between the k-points): 1.8 min on 4 vCPUs (Intel Xeon)."]}}